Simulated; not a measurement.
{"formula": "Pb3Zr2TiO9", "space_group": "P3m1", "property": "elastic stiffness", "method": {"name": "r²SCAN, from the stresses under strains of about 1% with the atoms relaxed, at 0 K", "program": "dft", "known_error": "In our tests of r²SCAN on semiconductors and insulators without moments, the bulk modulus was typically 6% from the measured one (167 crystals), and the shear modulus 4%, mostly too high (57)."}, "notes": ["The constants are the independent ones, in Voigt's notation, with x along a and y in the plane of a and b.", "The first three moduli are a polycrystal's, as Hill's means of Reuss's and Voigt's bounds, and they give the sound speeds and the Debye temperature. The hydrostatic bulk modulus is a single crystal's, in the limit of zero pressure. The minimum conductivity is Cahill's estimate of what vibrations alone would carry in the same solid fully disordered, at high temperature, and isn't the crystal's.", "An elastically stable crystal can still have unstable vibrations.", "The values leave out spin–orbit coupling.", "The remaining notes are on the crystal's structure and ground state.", "In a wide-gap oxide of Ti, V, Nb, Ta, Mo or W, the gap in r²SCAN is typically 0 to 15% below the measured edge of absorption, by our tests.", "With spin–orbit coupling a gap in r²SCAN is usually too narrow, so it needn't be nearer the real one than the gap without."], "caution": "Some of these results are doubtful; see the notes after them.", "structure": {"cell": {"a": 5.787, "c": 7.201}, "sites": [["Pb", "1a", 0, 0, 0], ["Pb", "1b", "1/3", "2/3", 0.3345], ["Pb", "1c", "2/3", "1/3", 0.6543], ["Zr", "1a", 0, 0, 0.535], ["Zr", "1b", "1/3", "2/3", 0.88], ["Ti", "1c", "2/3", "1/3", 0.2056], ["O", "3d", 0.1593, 0.8407, 0.7409], ["O", "3d", 0.4997, 0.5003, 0.0823], ["O", "3d", 0.8225, 0.1775, 0.3996]], "relaxed_in": "r²SCAN", "starting_structure": "a calculated one from the Materials Project"}, "values": {"bulk_modulus_GPa": 129, "shear_modulus_GPa": 36.1, "young_modulus_GPa": 99.0, "poisson_ratio": 0.37, "elastically_stable": true, "elastic_constants_GPa": {"C11": 232, "C12": 113, "C13": 72.2, "C33": 197, "C44": 18.1, "C14": 14.5}, "density_g_per_cm3": 7.92, "hydrostatic_bulk_modulus_GPa": 128, "bulk_modulus_bounds_GPa": [128, 131], "shear_modulus_bounds_GPa": [26.0, 46.1], "universal_anisotropy_index": 3.9, "bulk_over_shear_modulus": 3.59, "young_moduli_along_x_y_z_GPa": [144, 144, 167], "linear_compressibilities_along_x_y_z_per_TPa": [2.16, 2.16, 3.49], "longitudinal_sound_speed_km_per_s": 4.73, "transverse_sound_speed_km_per_s": 2.13, "mean_sound_speed_km_per_s": 2.41, "debye_temperature_K": 298, "minimum_lattice_thermal_conductivity_W_per_m_K": 0.87}, "ground_state": {"method": "r²SCAN", "program": "dft", "energy_above_hull_meV_per_atom": 36, "magnetic_order": "none"}, "notes_on_the_results": {"notes": ["The crystal is so anisotropic that its polycrystal's shear modulus, and what follows from that, is only a rough guide.", "The remaining notes are on the crystal's structure and ground state.", "Another structure of this formula, one from the Materials Project in space group Cm, lies 9 meV per atom below the crystal."]}, "run_times": {"this_property": ["r²SCAN relaxation in a fixed cell for the elastic constants, 2 runs (15 atoms, 100 k-points): 32 s (5 steps) and 49 s (6 steps) on 4 vCPUs.", "r²SCAN relaxation in a fixed cell for the elastic constants, 3 runs (15 atoms, 100 k-points): from 23 s (7 steps) to 25 s (6 steps) on 16 vCPUs, summing to 71 s.", "Together these used 24 vCPU-minutes."]}}